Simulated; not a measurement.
{"formula": "CsNpTiS4", "space_group": "P-1", "property": "relaxed structure and formation energy", "method": {"name": "r²SCAN+rVV10", "program": "dft", "known_error": "On compounds of Pa to Cm in our tests, with or without rVV10, it missed over 50 measured formation enthalpies by 0.07 to 0.08 eV per atom and 147 volumes by 2.2% on average."}, "notes": ["A learned potential took the relaxation's first steps, and DFT finished it. No distortion of lower symmetry was looked for, except any that an order of spins or orbitals brings, so the crystal may be unstable against one.", "The values with spin–orbit coupling rest on a further run, with no atom moved and the spins started along c. All the others leave it out. With Pa to Cm we haven't tested the coupling's effect on the formation energy against measurement, and it can differ much between functionals and between programs.", "The hull is built from a list of measured and predicted phases of these elements, in the same method. Most of those were relaxed by a learned potential and then loosely by DFT, which in a few left the potential's cell as it was.", "In our tests the cohesive energies of 22 transition metals missed by 0.4 eV per atom on average, and a compound carries its elements' errors in proportion.", "In our tests the cohesive energies of Th to Cm missed by up to 1 eV per atom.", "A label such as S1 counts that element's sites, in the structure's order.", "The formation energy is relative to bcc Cs, α-Np, ω-Ti (lower in r²SCAN+rVV10 than its usual form) and orthorhombic S₈.", "Our list of phases has no other structure of this formula, so none was compared.", "A partly filled 5f shell has several states in r²SCAN, and a calculation can end in one that is up to 0.1 eV per atom above the lowest, with another gap and another ranking of the magnetic orders. An order of the 5f electrons can distort a crystal far more here than it really does: in our tests it strained a cubic one by 3.5%.", "The moments on neptunium are the spins alone, without the orbital moment, which opposes the spin and is usually as large or larger. The real moments on neptunium, and their order, may be quite different, or they may vanish.", "Neptunium has no stable isotope, so this crystal is radioactive.", "With spin–orbit coupling a gap in r²SCAN+rVV10 is usually too narrow, so it needn't be nearer the real one than the gap without.", "r²SCAN+rVV10 can choose the wrong magnetic order, or give one to a crystal that really has none."], "values": {"formation_energy_eV_per_atom": -1.788, "energy_above_hull_meV_per_atom": 30, "cohesive_energy_eV_per_atom": 5.06, "band_gap_eV": 1.38, "gap_is_direct": true, "least_direct_gap_eV": 1.38, "density_g_per_cm3": 4.51, "volume_Å3_per_atom": 28.71, "magnetic_order": "antiferromagnetic", "kind_of_order_is_decided_in_this_method": true, "net_moment_μB_per_formula_unit": 0.0, "formation_energy_with_spin_orbit_eV_per_atom": -1.762, "band_gap_with_spin_orbit_eV": 1.17, "dimensions_of_bonding": 3, "is_polar": false, "nearest_neighbours_Å": {"Ti–S": 2.24, "Np–S": 2.84, "Cs–S": 3.39}, "neighbours": {"Cs": "8 S at 3.39 to 3.87 Å [2 more S at 4.48 to 4.55 Å]", "Np": "7 S at 2.84 to 2.99 Å and 2 Ti at 3.51 and 3.55 Å", "Ti": "4 S (2 at 2.24, 1 at 2.26 and 1 at 2.27 Å) and 2 Np at 3.51 and 3.55 Å [TiS₄ tetrahedron, angles 100 to 120°]", "S1": "1 Ti at 2.24 Å, 2 Np at 2.86 and 2.99 Å and 1 Cs at 3.39 Å", "S2": "1 Ti at 2.24 Å, 1 Np at 2.84 Å and 3 Cs (1 at 3.56, 1 at 3.60 and 1 at 3.72 Å)", "S3 and S4": "1 Ti at 2.26 to 2.27 Å, 2 Np at 2.86 to 2.93 Å and 2 Cs at 3.69 to 3.87 Å"}, "lowest_mixture_of_other_formulas": [{"formula": "Np3S5", "space_group": "Pnma", "share_of_atoms": 0.381, "formation_energy_eV_per_atom": -2.07, "structure_is_from": "the Materials Project"}, {"formula": "CsTi2S4", "space_group": "Pmmn", "share_of_atoms": 0.333, "formation_energy_eV_per_atom": -1.667, "structure_is_by_analogy": true}, {"formula": "Cs2TiS3", "space_group": "Cmcm", "share_of_atoms": 0.286, "formation_energy_eV_per_atom": -1.66, "structure_is_from": "the Materials Project"}], "energy_above_that_mixture_meV_per_atom": 30}, "structure": {"cell": {"a": 6.703, "b": 6.823, "c": 9.421, "alpha": 89.36, "beta": 70.58, "gamma": 81.82}, "sites": [["Cs", "2i", 0.2313, 0.2492, 0.0585], ["Np", "2i", 0.2756, 0.2965, 0.5479], ["Ti", "2i", 0.2754, 0.7555, 0.3342], ["S", "2i", 0.0644, 0.7169, 0.5697], ["S", "2i", 0.0694, 0.7601, 0.1885], ["S", "2i", 0.4736, 0.5159, 0.7127], ["S", "2i", 0.4849, 0.9949, 0.3166]], "relaxed_in": "r²SCAN+rVV10", "before_relaxation": {"source": "a calculated one from the Alexandria database", "space_group": "P2_1/m", "cell": {"a": 6.674, "b": 6.777, "c": 9.609, "beta": 108.81}, "sites": [["Cs", "2e", 0.2268, 0.25, 0.4391], ["Np", "2e", 0.2844, 0.25, 0.9535], ["Ti", "2e", 0.7294, 0.25, 0.8411], ["S", "2e", 0.9351, 0.25, 0.6942], ["S", "2e", 0.9501, 0.25, 0.0712], ["S", "4f", 0.4932, 0.5056, 0.8114]]}}, "notes_on_the_results": {"notes": ["The crystal's relaxation began in space group P2_1/m with 14 atoms in the primitive cell, and didn't keep that symmetry.", "Through its 7 S, Np shares edges with 3 Np and 3 Ti, and a corner with 1 Ti. Through its 4 S, Ti shares edges with 3 Np, and a corner with 1 Np. That count leaves out Cs.", "The band gap is direct, at a point near k = (0.33, 0.04, 0.05). The valence bands are as high at the zone-boundary point k = (0.5, 0, 0), to within 0.01 eV. r²SCAN puts the filled 5f levels of neptunium too high and the empty ones too low, so the real gap may be much wider than r²SCAN's. Here k is in the reciprocal axes of the conventional cell."]}, "run_times": {"relaxation_and_ground_state": ["The learned potential PET-OMat, first guess at the structure, which DFT may not use (14 atoms): 10 s on 4 vCPUs (AMD EPYC).", "r²SCAN+rVV10 single point, 5 runs (14 atoms, 24 k-points, spin-polarised): from 44 s (light settings) to 2.4 min on 4 vCPUs (Intel Xeon), summing to 6.2 min.", "r²SCAN+rVV10 single point, 16 runs (spin-polarised): from 24 s (28 atoms, 12 k-points, light settings) to 4.4 min (28 atoms, 64 k-points) on 16 vCPUs, summing to 26 min.", "r²SCAN+rVV10 relaxation, 3 runs (spin-polarised): from 5.0 min (14 atoms, 54 k-points, 9 steps) to 22 min (28 atoms, 12 k-points, 16 steps) on 16 vCPUs (Intel Xeon), summing to 36 min.", "r²SCAN+rVV10 single point with band energies, 4 runs (14 atoms, spin-polarised): from 40 s (18 k-points, bands at 14 k-points) to 4.4 min (120 k-points, bands at 38 k-points) on 16 vCPUs, summing to 12 min.", "r²SCAN+rVV10+SOC single point with band energies, 2 runs (14 atoms, 18 k-points): 18 min (bands at 14 k-points) and 24 min (with a search for the band edges over many further k-points) on 16 vCPUs.", "Together these used 31 vCPU-hours."]}}